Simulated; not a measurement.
{"step": "HCOO* → HCO* + O*", "face": "Ni(111)", "about": "Part of a network of reactions for the thermal atomic layer deposition of Ni on itself. The slab was cut from the crystal at rev-vdW-DF2's lattice (a = 3.497 Å), and is 6.1 Å thick, with its lowest 50% of atoms held. It's a magnet in rev-vdW-DF2, with up to 0.7 μB on an atom, and the learned potentials that proposed its structures take no spin. In rev-vdW-DF2's tests of this slab with Cl, CO and an adatom, a finer k-mesh than the energies' moved an energy of adsorption by up to 0.01 eV (0.8%), a wider cell (where the site was the same) by 0.007 eV (0.4%), and more held layers by 0.01 eV (0.6%), where the percentages are of those energies' mean size. r²SCAN+rVV10 makes the clean slab a stronger magnet than rev-vdW-DF2 does (0.81 μB an atom against 0.65), and can stand apart on it: counted from CH₄ and H₂, it puts a C atom 0.48 eV higher, against at most 0.13 on the pure metals without spin.", "method": "Plane-wave PAW DFT in our DFT code. rev-vdW-DF2 made the structures and vibrations, from starts that learned potentials proposed, and r²SCAN+rVV10, optB88-vdW and RPBE are single points on those structures. optB88-vdW is close kin to rev-vdW-DF2, so their agreement shows little, and RPBE has no dispersion, so it binds large fragments too weakly. A star marks what is adsorbed. Each fragment is alone in its cell on a clean face, where a film that grows is crowded and rough. Energies are electronic, with no zero-point energy unless they say so. The slab is Ni64, with its lowest 32 atoms held, in a cell of 0.85 nm² by 22.5 Å, with a dipole correction. Its k-mesh is 2×2 shifted for structures and 3×3 shifted for energies, which are extrapolated from a Gaussian smearing of 0.2 eV. Each energy had a search for lower electronic states. rev-vdW-DF2's also tested for a magnet, and the other methods have spin only where it found one. Wavenumbers are with the slab held still, so by the reduced mass the stretch of a bond to one of its atoms is too low, by up to about half where that atom is much the lighter. Reactants and products are each at their lowest found, and apart, from runs that aren't among those timed here. Atoms count as bonded within 1.22 times the sum of their covalent radii plus 0.1 Å, and hollows of different stacking aren't told apart.", "search": "The learned potential PET-MAD began 18 scans and 40 guesses with the bonds half made, and refined the lowest, which it also tried at 24 other places. Another learned potential climbed from 32 copies of the lowest tops. DFT tried 2 of the lowest paths, and a lower one may exist. Moves between sites and conformers are taken to be faster than the step. One calculator jumped between all these structures, which is the likely cause of any warning on its trajectory's energy.", "known_errors": ["Against 15 barriers of small molecules on Ru, Rh, Ir and NiAl, derived from measurements (three are those of functionals that match molecular beams, one of them RPBE), the mean absolute error was 0.41 eV (46% of the mean size) in rev-vdW-DF2, 0.50 (55%) in r²SCAN+rVV10, 0.35 (39%) in optB88-vdW and 0.16 (18%) in RPBE. On average rev-vdW-DF2 put the 7 from the gas 0.56 eV (77%) too low, the 5 splittings on the surface 0.29 eV (31%) too low and the 3 recombinations 0.28 eV (22%) too high. In rev-vdW-DF2, 29 differences between them of over 0.2 eV (0.87 on average) were 58% off, and 86% had the right sign. So rev-vdW-DF2 missed our pass mark (0.2 eV and 25%, with differences under 50% off and 85% right in sign). RPBE met it. Trends between faces are barely tested. No measured case had a halogen, a precursor or a large ligand, or was on Mo or a silicide.", "A random 162 steps were searched again on PET-MAD alone, about three times as hard and from another seed. In rev-vdW-DF2 its top was over 0.1 eV lower (about 14% of a typical barrier) in 24, and that much higher in 11. Only 10 of the lower ones were converged saddles that lead to the products, and those were at most 0.5 eV lower.", "As a test of the program alone, VASP made r²SCAN+rVV10 single points on the same structures for 1099 steps of smaller fragments without spin. Its barriers differed from our DFT code's by a mean 0.004 eV (0.6% of their mean size), and by at most 0.03."], "outcome": "The top is a saddle that was converged on DFT's forces, with a negative curvature along its mode. DFT relaxations from its two sides gave the structures before and after it. Those could stop at 0.05 eV/Å, so either may be a shelf and no true minimum.", "top_above_the_reactants_eV": {"rev-vdW-DF2": 1.04, "r²SCAN+rVV10": 1.07, "optB88-vdW": 1.09, "RPBE": 1.34, "range": "0.30 eV, 26% of their mean size (0.05 eV without RPBE)"}, "reaction_energy_eV": {"rev-vdW-DF2": 0.29, "r²SCAN+rVV10": 0.49, "optB88-vdW": 0.35, "RPBE": 0.59, "range": "0.30 eV, 70% of their mean size (0.20 eV without RPBE)", "signs": "agree"}, "rates": {"about": "By transition-state theory, at kT/h over the highest in free energy of the top and the two sides, with no tunnelling, diffusion or count of equivalent paths. Where two fragments meet, a constant is per site, and is to be multiplied by both coverages. The adsorbate's atoms vibrate harmonically on a rigid slab, with imaginary modes and those under 50 cm⁻¹ raised to that, which understates the entropy of what is loosely bound.", "°C": [200, 300, 400], "forward": {"rev-vdW-DF2_zero_point_change_to_the_top_eV": -0.08, "rev-vdW-DF2_prefactor_over_the_top_at_300_°C_per_s": "1.5e+12", "log10_rate_constant_per_s": {"rev-vdW-DF2": [1.8, 3.7, 5.0], "r²SCAN+rVV10": [1.6, 3.5, 4.8], "optB88-vdW": [1.3, 3.2, 4.6], "RPBE": [-1.3, 1.1, 2.7], "range": [3.1, 2.6, 2.3], "range_without_RPBE": [0.5, 0.5, 0.4]}}, "backward": {"rev-vdW-DF2_zero_point_change_to_the_top_eV": 0.01, "rev-vdW-DF2_prefactor_over_the_top_at_300_°C_per_s": "5.0e+12", "log10_rate_constant_per_s": {"rev-vdW-DF2": [4.5, 6.0, 7.0], "r²SCAN+rVV10": [6.4, 7.5, 8.3], "optB88-vdW": [4.6, 6.1, 7.1], "RPBE": [4.5, 5.9, 7.0], "range": [1.9, 1.6, 1.3], "range_without_RPBE": [1.9, 1.5, 1.3]}}}, "in_rev-vdW-DF2": {"apart": {"HCOO*": "O to 1 Ni (×2)", "HCO*": "C to 2 Ni; O to 1 Ni", "O*": "O to 3 Ni"}, "along_the_path": {"before": {"eV_against_the_top_on_the_structures_mesh": -1.03, "parting_O1–C2_Å": 1.27, "bonded": "O to 1 Ni (×2)"}, "top": {"eV_against_the_top_on_the_structures_mesh": 0.0, "parting_O1–C2_Å": 1.85, "bonded": "O to 3 Ni; C to 1 Ni; O to 1 Ni"}, "after": {"eV_against_the_top_on_the_structures_mesh": -0.67, "parting_O1–C2_Å": 2.83, "bonded": "O to 3 Ni; C to 2 Ni; O to 1 Ni"}}, "at_the_top": {"bonds_to_the_slab_Å": {"O1–Ni(s)": [1.87, 1.89, 1.96], "C2–Ni(s)": [1.89], "O4–Ni(s)": [2.01]}, "own_bonds_Å": {"C2–H3": 1.1, "C2–O4": 1.24}, "bader_charge_e": -0.96, "bader_charges_e": {"O1": -0.86, "C2": 0.86, "H3": 0.11, "O4": -1.08}, "work_function_eV": {"clean": 5.33, "with_it": 5.15}, "d_band_centre_of_the_bonded_atoms_when_clean_eV": -1.46, "moment_of_the_cell_μB": {"clean": 41.45, "with_it": 41.08}, "largest_move_of_a_slab_atom_Å": 0.16, "wavenumbers_cm-1": "313i 151 207 299 322 408 450 540 856 1149 1444 2957", "structure_Å": "O1 0.00 0.00 1.25; C2 1.71 0.27 1.88; H3 1.51 0.95 2.73; O4 2.32 -0.80 2.02; Ni(s) 0.00 -1.41 0.03; Ni(s) -1.23 0.84 0.08; Ni(s) 1.35 0.86 0.12; Ni(s) 2.56 -1.36 0.11"}}, "run_times": ["a search for a fragment's poses with the learned potential PET-MAD (68 atoms): 560 s on 16 vCPUs (Intel Xeon).", "a search for a step's saddles with the learned potential PET-MAD (68 atoms): 1,023 s on 16 vCPUs (AMD EPYC).", "rev-vdW-DF2 search for a saddle and its ends in our DFT code, with the learned potential PET-MAD choosing the steps (68 atoms): 861 s on 16 vCPUs (Intel Xeon).", "rev-vdW-DF2 relaxation of a slab in our DFT code (64 atoms): 78 s on 16 vCPUs (AMD EPYC).", "rev-vdW-DF2 single point on a slab in our DFT code, with a search for lower electronic states, 3 runs (64 to 68 atoms): 145 to 200 s each on 16 vCPUs (AMD EPYC, Intel Xeon).", "r²SCAN+rVV10 single point on a slab in our DFT code, with a search for lower electronic states, 2 runs (64 to 68 atoms): 472 to 550 s each on 16 vCPUs (AMD EPYC, Intel Xeon).", "optB88-vdW single point on a slab in our DFT code, with a search for lower electronic states, 2 runs (64 to 68 atoms): 158 to 164 s each on 16 vCPUs (AMD EPYC).", "RPBE single point on a slab in our DFT code, with a search for lower electronic states, 2 runs (64 to 68 atoms): 166 to 316 s each on 16 vCPUs (Intel Xeon).", "searches for saddles and their ends with a learned potential, and not DFT (68 atoms): 18 s on one shared H100.", "rev-vdW-DF2 force constants of an adsorbate by finite differences in our DFT code (68 atoms): 1,570 s on 16 vCPUs (Intel Xeon)."]}